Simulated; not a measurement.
{"formula": "Fr2AmCl8", "space_group": "C2/m", "property": "band gap", "method": {"name": "HSE06, without phonons or spin–orbit coupling", "program": "our DFT code", "known_error": "We have no test on such magnets, and in our tests on four magnetic dioxides of actinides HSE06 missed the measured gap by 0.3 eV on average."}, "notes": ["Whether the gap is direct is judged in the zone of the magnetic cell, which is twice as large as the crystal's primitive cell and folds its bands.", "With americium this gap may depend on the code: in our one test, of its diiodide, VASP's was 0.4 eV narrower than our DFT code's.", "Spin–orbit coupling, which is left out, splits a partly filled f shell, and may change this gap markedly.", "The remaining notes are on the crystal's structure and ground state.", "Nearly all the compounds of Am and Fr from which the hull is built are copies of like elements' compounds, so a missing competing phase is likelier than usual.", "A partly filled 5f shell has several states in r²SCAN, and a calculation can end in one that is up to 0.1 eV per atom above the lowest, with another gap and another ranking of the magnetic orders. In our tests against measurement, r²SCAN bound trivalent americium too weakly, by about 0.8 eV for each Am atom, and tetravalent by 0.4. So it can make americium divalent where it really isn't.", "The ground state's moments on americium are the spins alone, without the orbital moments that spin–orbit coupling brings. In trivalent americium, the usual kind, the orbital moment cancels the spin, so americium may really have no moment.", "r²SCAN puts the filled 5f levels of americium too high and the empty ones too low, so the real gap may be much wider than r²SCAN's, as it was by 1.5 to 2 eV in our tests of three dioxides.", "r²SCAN+rVV10 can choose the wrong magnetic order, or give one to a crystal that really has none."], "caution": "The crystal's structure or ground state is in some doubt; see the notes after the results.", "structure": {"cell": {"a": 13.038, "b": 7.184, "c": 8.965, "beta": 114.42}, "sites": [["Fr", "4i", 0.267, 0, 0.7343], ["Am", "2a", 0, 0, 0], ["Cl", "4i", 0.1721, 0, 0.2962], ["Cl", "4i", 0.4139, 0, 0.4507], ["Cl", "8j", 0.0879, 0.2523, 0.8884]], "relaxed_in": "r²SCAN+rVV10", "starting_structure": "a guess, made by putting other elements into another crystal's structure, with its cell estimated from like compounds, by learned potentials and a fit to DFT's volumes"}, "values": {"band_gap_eV": 2.08, "gap_type": "indirect, but nearly direct", "least_direct_gap_eV": 2.11, "band_gap_with_spin_orbit_eV": null}, "ground_state": {"method": "r²SCAN+rVV10", "program": "our DFT code", "energy_above_hull_meV_per_atom": 36, "band_gap_eV": 0.89, "band_gap_with_spin_orbit_eV": 0.83, "magnetic_order": "antiferromagnetic", "kind_of_order_is_decided_in_this_method": false}, "notes_on_the_results": {"notes": ["HSE06 with spin–orbit coupling isn't set up here for magnets. The change that the coupling makes in r²SCAN+rVV10 would leave a gap of 2.02 eV, but what it does to this partly filled shell there needn't hold in HSE06.", "The remaining notes are on the crystal's structure and ground state.", "The magnetic order is undecided, since the lowest states are too close to rank with confidence. The spins lie 7.2 Å or more apart and hardly couple, so they would be paramagnetic at all but the lowest temperatures.", "The gap depends on the order: in r²SCAN+rVV10 and on the same k-points, another state, with a net moment of 5.0 μB per formula unit, has a gap that is 0.08 eV narrower.", "The search for the band edges with spin–orbit coupling has an SCF of its own, which ended 74 meV per atom below a first run's. So the values with the coupling are the search's."]}, "run_times": {"this_property": ["Our DFT code, HSE06 single point with band energies, 2 runs (22 atoms, 8 k-points, bands at 3 k-points, spin-polarised): 6.9 to 16 min each on 32 vCPUs.", "Our DFT code, PBEsol+U single point, 2 runs (22 atoms, 4 k-points, spin-polarised): 41 to 78 s each on 4 vCPUs (Intel Xeon).", "Our DFT code, PBEsol+U search for the lowest filling of the orbitals (22 atoms, 4 k-points, spin-polarised, light settings): 3.2 min on 4 vCPUs (Intel Xeon).", "Together these used 13 vCPU-hours."]}}